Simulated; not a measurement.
{"formula": "Ca4FeNi2C5", "space_group": "C2/m", "property": "relaxed structure and formation energy", "method": {"name": "r²SCAN", "program": "dft", "known_error": "On alloys and other crystals with few anions or none in our tests, it missed measured formation enthalpies by 0.05 eV per atom and volumes by 1.5% on average. Its competing phases and elements may have used any of our builds. Put on one zero, their energies agreed within 0.13 meV per atom in nine of ten, but about one magnetic run in fifty ended in another state."}, "notes": ["A learned potential took the relaxation's first steps, and DFT finished it. No distortion of lower symmetry was looked for, except any that an order of spins or orbitals brings, so the crystal may be unstable against one.", "The hull is built from a list of measured and predicted phases of these elements, in the same method. Most of those were relaxed by a learned potential and then loosely by DFT, which in a few left the potential's cell as it was.", "In our tests the cohesive energies of 22 transition metals missed by 0.4 eV per atom on average, and a compound carries its elements' errors in proportion.", "A label such as Ca1 counts that element's sites, in the structure's order.", "Our list of phases has no other structure of this formula, so none was compared.", "r²SCAN puts the magnetic metals Cr, Fe and Co too low in energy beside many of their compounds, so one that has been made can seem unstable, most of all where that element is among its competing phases. In our tests, the formation energies of CoSb, Co₂P, Zr₂Co, HfCo₂, FeGe, FeSi and Cr₃Si lay about 0.1 to 0.2 eV per atom above measured ones, but those of Pt's alloys with Cr or Fe (CrPt₃, FePt, FePt₃ and Fe₃Pt) lay about as far below.", "Its gap is called direct or indirect in the zone of the magnetic cell, which is twice as large as the crystal's primitive cell and folds its bands.", "r²SCAN can choose the wrong magnetic order, or give one to a crystal that really has none."], "caution": "Some of these results are doubtful; see the notes after them.", "structure": {"cell": {"a": 11.094, "b": 3.837, "c": 9.701, "beta": 112.6}, "sites": [["Ca", "4i", 0.1011, 0, 0.3977], ["Ca", "4i", 0.2517, 0, 0.8347], ["Fe", "2a", 0, 0, 0], ["Ni", "4i", 0.4594, 0, 0.1643], ["C", "2b", 0, 0.5, 0], ["C", "4i", 0.3266, 0, 0.3885], ["C", "4i", 0.3979, 0, 0.3098]], "relaxed_in": "r²SCAN", "before_relaxation": {"source": "a calculated one, made by putting other elements into a structure from the Materials Project or the Crystallography Open Database and relaxing it with the learned potential PET-OMat", "space_group": "C2/m", "cell": {"a": 11.155, "b": 3.78, "c": 9.808, "beta": 112.56}, "sites": [["Ca", "4i", 0.1029, 0, 0.4002], ["Ca", "4i", 0.2557, 0, 0.8373], ["Fe", "2a", 0, 0, 0], ["Ni", "4i", 0.4604, 0, 0.1652], ["C", "2b", 0, 0.5, 0], ["C", "4i", 0.327, 0, 0.3892], ["C", "4i", 0.3988, 0, 0.3116]]}}, "values": {"formation_energy_eV_per_atom": -0.219, "energy_above_hull_meV_per_atom": 24, "cohesive_energy_eV_per_atom": 5.25, "band_gap_eV": 0.12, "gap_is_direct": false, "least_direct_gap_eV": 0.2, "density_g_per_cm3": 3.43, "volume_Å3_per_atom": 15.88, "magnetic_order": "antiferromagnetic", "kind_of_order_is_decided_in_this_method": true, "net_moment_μB_per_formula_unit": 0.0, "dimensions_of_bonding": 3, "is_polar": false, "nearest_neighbours_Å": {"C–C": 1.29, "Ni–C": 1.79, "Fe–C": 1.92, "Ca–C": 2.54}, "neighbours": {"Ca1": "5 C (1 at 2.54, 2 at 2.71 and 2 at 2.83 Å)", "Ca2": "5 C (2 at 2.57, 1 at 2.60 and 2 at 2.77 Å)", "Fe": "2 C at 1.92 Å (180° apart) and 4 Ni at 2.64 Å", "Ni": "2 C at 1.79 and 1.82 Å (173° apart) and 2 Fe at 2.64 Å", "C1": "2 Ni at 1.82 Å, 2 Fe at 1.92 Å and 2 Ca at 2.60 Å", "C2": "1 C at 1.29 Å and 5 Ca (1 at 2.54, 2 at 2.71 and 2 at 2.77 Å)", "C3": "1 C at 1.29 Å, 1 Ni at 1.79 Å (C–C–Ni 166°) and 4 Ca (2 at 2.57 and 2 at 2.83 Å)"}, "shortest_distances_of_other_pairs_Å": {"Ca–Ni": 2.92, "Ca–Fe": 3.23, "Ca–Ca": 3.52, "Ni–Ni": 3.63, "Fe–Fe": 3.84}, "lowest_mixture_of_other_formulas": [{"formula": "Ca4Ni3C5", "space_group": "C2/m", "share_of_atoms": 0.625, "formation_energy_eV_per_atom": -0.264, "structure_is_from": "the Materials Project"}, {"formula": "Ca2C3", "space_group": "C2/m", "share_of_atoms": 0.26, "formation_energy_eV_per_atom": -0.28, "structure_is_from": "our own calculations"}, {"formula": "Fe8Ni", "space_group": "I4/mmm", "share_of_atoms": 0.094, "formation_energy_eV_per_atom": -0.044, "structure_is_from": "Alexandria"}, {"formula": "Ca", "share_of_atoms": 0.021}], "energy_above_that_mixture_meV_per_atom": 24}, "notes_on_the_results": {"notes": ["Through its 5 C, Ca1 shares edges with 6 Ca, and corners with 6 Ca (Ca–C–Ca 91 to 179°). Through its 5 C, Ca2 shares edges with 4 Ca, and corners with 7 Ca (Ca–C–Ca 91 to 180°). That count leaves out Fe and Ni.", "The formation energy is relative to fcc Ca, ferromagnetic bcc Fe, ferromagnetic fcc Ni and graphite.", "Calculated moments can open a gap as narrow as this crystal's in one that is really a metal, as r²SCAN's do in TaSe₂, though a real gap may also be wider."]}, "run_times": {"relaxation_and_ground_state": ["The learned potential PET-OMat, first guess at the structure, which DFT may not use (12 atoms): 10 s on 4 vCPUs (Intel Xeon).", "r²SCAN single point, 2 runs (12 atoms): 17 s (180 k-points, light settings) and 21 s (48 k-points, spin-polarised) on 4 vCPUs (AMD EPYC).", "r²SCAN single point, 10 runs (spin-polarised): from 13 s (12 atoms, 180 k-points, light settings) to 29 s (12 atoms, 540 k-points) on 16 vCPUs, summing to 3.4 min.", "r²SCAN relaxation, 2 runs (spin-polarised): 30 s (12 atoms, 200 k-points, 7 steps) and 33 s (24 atoms, 60 k-points, 5 steps) on 16 vCPUs (AMD EPYC).", "r²SCAN single point with band energies, 3 runs (24 atoms, 120 k-points, spin-polarised): from 38 s (bands at 53 k-points) to 96 s (bands at 216 k-points) on 16 vCPUs (AMD EPYC), summing to 2.9 min.", "Together these used 2.0 vCPU-hours."]}}